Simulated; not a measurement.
{"material": "amorphous WO₃", "defect": "Cr in place of W", "method": "These results are calculated by density functional theory, in the hybrid HSE06 unless a key names another functional. The film is modelled by 6 periodic cells, with no surface, which were chosen from 7 for a low energy and a wide gap. First the learned potential PET-MAD-S 1.6 quenched them from the melt at about 70 K/ps, with springs to keep hot anions from pairing. r²SCAN then aged each by keeping whichever of over 100 local disturbances lowered it, and r²SCAN+rVV10 relaxed it to zero stress. Plain r²SCAN then relaxed its atoms once more. Each site is a random W atom of a cell. The film only relaxes about the defect, and isn't melted or annealed with it, so an impurity that was there during growth may be bonded otherwise. Our plane-wave PAW DFT code relaxed each charge at fixed volume and spin, first in r²SCAN (500 eV) from distorted starts and from the neighbouring charges' structures, and then in HSE06 (450 eV) from the best of those, and at some sites also from the bond that two holes make in the cell with nothing added, at Γ. Spin–orbit coupling and zero-point motion are left out. Charged cells have Kumagai and Oba's correction, and vertical levels that of Gake et al., both in our own code, with the film's dielectric constants from perturbation theory in r²SCAN, at Γ in one to three of its cells. A carrier that is trapped away from the defect gets a point charge of its own, even in a neutral cell. Where such a neutral has one pair and no spin, the defect's point charge is shifted by the dipole of the ions' moves. With a distant carrier the correction is rough, and can be off by more than the error stated below.", "known_error": "In our tests, mostly on vacancies, H and main-group guests in oxides and nitrides, a site's thermodynamic level in HSE06 moved by 0.05 eV in VASP at the same structures (root mean square), by 0.2 in a cell four times as large, and by 0.2 with 60% more starts, which moved a mean of six sites by 0.1. Most hardly moved, and a few by 1 eV or more. Those starts moved HSE06's vertical levels by 0.4 eV, and formation energies in both HSE06 and r²SCAN by 0.2, apart from two sites in Si₃N₄. Where we compared them, HSE06's gaps of such cells lay from about 1.5 eV under measured ones (SiO₂ and AlN) to about 1 over (Nb₂O₅), so whether a level near an edge is in a real film's gap isn't settled.", "check_against_measurements": "In HSE06, eleven vertical levels in amorphous oxides were 0.9 eV from measured absorption, photoemission and detrapping energies (root mean square), which misses our bar of 0.6, though an absorption also has the attraction that these leave out. The error in a change was 1.2 eV, against 2.1 for predicting none. HSE06's thermodynamic levels in two silicate glasses failed against redox potentials in melts: under 80% of pairs were in order, and changes were worse than predicting none. A melt compensates each charge and these cells don't, and the errors follow the defect's charge, by about 1 eV for each unit.", "definitions": "A level is the Fermi level at which two relaxed charges are equal in energy, whatever barrier lies between them. A vertical level keeps the atoms of its first charge, and has no attraction between electron and hole. Each method's edges are its own highest filled and lowest empty levels of the same cell with nothing added. They can be tail states, and they and the film's own traps can lie on the miscoordinated atoms that a fast quench leaves. U is the level at which a charge gains an electron less that at which it loses one. It is given only at sites where every carrier is on or beside the defect, and the spin on the Cr changes in both steps with no bond between anions made or broken, so its mean needn't be the difference of the mean levels. A carrier counts as spread if under about half of it lies in a sphere of 15 atoms' volume. So small a cell can't hold a shallow, hydrogen-like state. A state with no unpaired electron is spin-restricted. Some vertical levels' final states were also tried with two unpaired electrons, of parallel or opposed spins, and the lowest that is on or beside the defect counts. Each method has its own state of each charge, which is the lowest that it found before any correction, except that one with a spread carrier has to be 0.7 eV lower to count, and one with a carrier trapped elsewhere 0.5 eV. Charges that weren't tried can be lower, as the film itself can trap further carriers. A bond is any contact within 0.45 Å of the covalent radii's sum that no third atom bridges at over 80°. But two cations, or two anions, that have two N or O neighbours in common count as bonded only if they share a filled orbital near the gap. Formation energies have the Fermi level at the method's own valence edge, and exchange atoms with bcc Cr and bcc W. They leave out what the glass itself gained, where undoing the defect shows a gain. If the Cr held all the change, its formal valence would be the charge plus 6. An atom's spin or share is that in its Voronoi cell. Where a state lists contacts between the film's cations, two that have an N or O neighbour in common appear only if they share a filled orbital near the gap. A real bond can be missing from that list.", "charges_tried": ["+1", "0", "−1", "−2", "−3", "−4"], "site": "3 of 6", "place_angstrom": [7.03, 10.77, 6.8], "bonds_of_the_W_that_was_there_in_r2scan": "O at 1.81, O at 1.85, O at 1.89, O at 1.94, O at 2.00, O at 2.01 Å", "the_host_cells_atoms_by_number_of_bonds_in_r2scan": {"O": {"1": 17, "2": 60, "3": 4}, "W": {"5": 13, "6": 14}}, "structure_before_relaxing_made_from_the_r2scan_host": {"lattice_angstrom": [[13.076, 2.743, 0.456], [2.852, 10.944, 2.184], [0.395, 2.059, 14.539]], "positions_angstrom": {"O1": [8.55, 12.13, 15.22], "O2": [10.51, 5.98, 4.17], "O3": [5.85, 3.83, 6.12], "O4": [2.91, 10.72, 3.11], "O5": [12.76, 9.62, 3.88], "O6": [4.72, 9.64, 12.73], "O7": [7.08, 9.39, 11.33], "O8": [12.87, 6.83, 3.3], "O9": [10.05, 4.89, 6.62], "O10": [13.39, 7.77, 11.85], "O11": [3.62, 7.99, 7.64], "O12": [4.78, 4.95, 12.53], "O13": [14.14, 7.93, 5.31], "O14": [7.73, 2.81, 4.44], "O15": [4.32, 8.75, 2.22], "O16": [5.36, 11.27, 7.78], "O17": [4.28, 4.92, 7.91], "O18": [10.1, 7.51, 7.58], "O19": [7.68, 4.61, 8.01], "O20": [5.98, 8.4, 14.82], "O21": [10.49, 11.22, 4.57], "O22": [10.87, 10.92, 14.27], "O23": [13.02, 7.49, 15.55], "O24": [7.53, 10.27, 8.55], "O25": [6.2, 11.68, 1.29], "O26": [10.71, 8.49, 5.16], "O27": [15.04, 8.64, 7.47], "O28": [14.76, 5.8, 6.96], "O29": [2.77, 11.97, 0.78], "O30": [8.43, 6.86, 5.55], "O31": [8.42, 12.11, 6.99], "O32": [10.35, 10.4, 7.93], "O33": [9.4, 5.57, 13.91], "O34": [11.16, 7.65, 13.64], "O35": [6.84, 6.98, 10.2], "O36": [11.23, 9.99, 1.83], "O37": [4.05, 6.64, 10.38], "O38": [4.61, 10.13, 0.04], "O39": [5.66, 3.57, 2.86], "O40": [11.34, 9.56, 16.38], "O41": [10.44, 7.19, 16.1], "O42": [0.83, 9.67, 4.92], "O43": [7.0, 10.67, 13.68], "O44": [9.21, 9.17, 3.04], "O45": [5.45, 9.0, 9.21], "O46": [8.83, 9.38, 15.59], "O47": [13.3, 12.42, 14.07], "O48": [3.81, 6.3, 5.14], "O49": [15.44, 7.12, 3.03], "O50": [1.76, 12.27, 4.91], "O51": [2.87, 2.23, 1.25], "O52": [5.73, 6.54, 6.66], "O53": [5.84, 4.56, 9.98], "O54": [6.24, 2.3, 8.39], "O55": [7.56, 7.81, 7.87], "O56": [4.88, 6.03, 2.67], "O57": [3.48, 8.89, 4.68], "O58": [11.6, 9.11, 10.33], "O59": [13.94, 6.94, 9.09], "O60": [14.42, 9.64, 10.0], "O61": [1.92, 9.33, 0.82], "O62": [5.92, 7.24, 12.45], "O63": [7.08, 13.35, 13.02], "O64": [12.45, 8.51, 8.16], "O65": [5.74, 9.25, 6.57], "O66": [8.31, 8.07, 13.43], "O67": [9.14, 8.62, 9.79], "O68": [13.09, 9.58, 13.94], "O69": [2.41, 6.97, 3.1], "O70": [7.97, 9.53, 5.87], "O71": [7.37, 4.7, 1.19], "O72": [2.16, 5.14, 13.46], "O73": [14.06, 10.79, 16.21], "O74": [3.77, 3.1, 4.56], "O75": [3.19, 10.45, 9.34], "O76": [5.96, 7.81, 4.36], "O77": [6.43, 11.79, 5.38], "O78": [2.98, 10.42, 6.64], "O79": [14.33, 4.87, 4.31], "O80": [12.19, 6.49, 6.43], "O81": [4.96, 5.92, 14.9], "W82": [13.32, 8.36, 10.1], "W83": [6.05, 2.9, 4.58], "W84": [6.25, 8.97, 13.02], "W85": [6.11, 3.97, 8.11], "W86": [6.86, 12.35, 14.35], "W87": [5.43, 5.96, 11.06], "W88": [10.3, 6.44, 6.01], "W89": [4.3, 7.65, 3.67], "W90": [3.29, 2.5, -0.5], "W91": [7.25, 8.71, 9.65], "W92": [13.79, 7.16, 7.08], "W93": [2.29, 10.52, 4.94], "W94": [5.59, 4.89, 1.45], "W95": [12.93, 7.74, 13.76], "W96": [9.77, 10.81, 15.77], "W97": [3.7, 6.34, 6.94], "W98": [1.13, 5.73, 3.07], "W99": [10.63, 8.91, 8.68], "W100": [15.82, 5.36, 3.66], "W101": [10.87, 9.71, 3.89], "W102": [6.96, 7.74, 6.19], "W103": [11.5, 5.9, 2.62], "W104": [9.32, 7.13, 14.56], "W105": [12.69, 11.17, 15.01], "W106": [3.22, 10.26, 1.34], "W107": [4.17, 9.89, 8.09], "Cr108": [7.03, 10.77, 6.8]}}, "gap_in_hse06_ev": 3.6, "gap_in_r2scan_ev": 2.44, "levels": [{"charges": "+1/0", "above_valence_edge_in_hse06_ev": 1.18, "below_conduction_edge_in_hse06_ev": 2.41, "above_valence_edge_in_r2scan_ev": 0.33, "notes_on_hse06": ["Here a carrier lies mainly on the film's atoms beyond the defect's first neighbours at charge +1, in a trap that the film has anyway or that the defect made."]}, {"charges": "0/−1", "above_valence_edge_in_hse06_ev": 1.72, "below_conduction_edge_in_hse06_ev": 1.88, "above_valence_edge_in_r2scan_ev": 1.22}, {"charges": "−1/−2", "above_valence_edge_in_hse06_ev": 2.08, "below_conduction_edge_in_hse06_ev": 1.52, "above_valence_edge_in_r2scan_ev": 1.63}, {"charges": "−2/−3", "above_valence_edge_in_hse06_ev": 2.3, "below_conduction_edge_in_hse06_ev": 1.3, "above_valence_edge_in_r2scan_ev": 1.76}, {"charges": "−3/−4", "above_valence_edge_in_hse06_ev": 3.54, "below_conduction_edge_in_hse06_ev": 0.05, "above_valence_edge_in_r2scan_ev": 2.44, "notes_on_hse06": ["Here a carrier lies mainly on the film's atoms beyond the defect's first neighbours at charge −4, in a trap that the film has anyway or that the defect made."]}], "vertical_levels": [{"from_charge": "0", "to_charge": "−1", "above_valence_edge_in_hse06_ev": 3.53, "below_conduction_edge_in_hse06_ev": 0.07}, {"from_charge": "−1", "to_charge": "−2", "above_valence_edge_in_hse06_ev": 3.9, "below_conduction_edge_in_hse06_ev": -0.3, "notes_on_hse06": ["Here it lies within the conduction band."]}, {"from_charge": "−2", "to_charge": "−1", "above_valence_edge_in_hse06_ev": 0.76, "below_conduction_edge_in_hse06_ev": 2.83}, {"from_charge": "−2", "to_charge": "−3", "above_valence_edge_in_hse06_ev": 3.94, "below_conduction_edge_in_hse06_ev": -0.34, "notes_on_hse06": ["Here it lies within the conduction band."]}, {"from_charge": "−3", "to_charge": "−2", "above_valence_edge_in_hse06_ev": 1.18, "below_conduction_edge_in_hse06_ev": 2.41}], "u_by_charge_in_hse06_ev": {"−1": 0.36, "−2": 0.22}, "states_in_hse06": [{"charge": "+1", "unpaired_electrons": 1, "carriers": "some trapped elsewhere in the film", "lowest_of_the_charges_tried_at_fermi_levels": "below 1.18 eV", "formation_energy_in_r2scan_ev": 2.54, "correction_included_in_hse06_ev": -0.05, "bonds_of_the_added_Cr": "O at 1.55, O at 1.60, O at 1.63, O at 1.77 Å", "atoms_with_most_spin": [{"atom": "O75", "spin": 0.92, "from_the_added_atom_angstrom": 6.0, "bonds": "W at 1.85 Å"}, {"atom": "O16", "spin": 0.18, "from_the_added_atom_angstrom": 3.9, "bonds": "W at 1.68 Å"}, {"atom": "W107", "spin": -0.11, "from_the_added_atom_angstrom": 4.3, "bonds": "O at 1.68, O at 1.85, O at 1.90, O at 1.97, O at 2.01, O at 2.20 Å"}], "other_minima": [{"uncorrected_energy_over_this_in_hse06_ev": 0.18, "unpaired_electrons": 1}], "unpaired_electrons_tried_in_either_method": [1], "starts": {"HSE06": 4, "r²SCAN": 15}, "largest_force_ev_per_angstrom": 0.021, "relaxed_positions_of_atoms_that_moved_over_0.15_angstrom": {"O1": [8.58, 12.08, 14.92], "O3": [5.85, 3.14, 6.41], "O4": [2.66, 10.61, 3.1], "O5": [12.79, 9.73, 3.71], "O6": [4.67, 9.48, 12.5], "O7": [7.16, 9.26, 11.37], "O9": [9.83, 5.41, 6.84], "O10": [13.22, 7.67, 11.87], "O11": [3.81, 7.78, 7.71], "O12": [4.64, 4.87, 12.43], "O14": [6.81, 4.53, 4.31], "O16": [4.68, 11.47, 8.44], "O17": [4.59, 4.83, 7.86], "O18": [10.11, 8.09, 7.42], "O19": [7.82, 3.93, 8.12], "O20": [5.77, 8.29, 14.69], "O21": [10.57, 11.39, 4.23], "O22": [10.96, 10.8, 14.17], "O24": [7.61, 11.13, 7.9], "O25": [6.35, 11.61, 1.3], "O26": [10.72, 8.68, 4.92], "O27": [15.18, 8.51, 7.53], "O28": [14.6, 5.85, 6.89], "O29": [2.6, 11.91, 0.82], "O30": [8.42, 7.27, 5.48], "O31": [9.26, 12.52, 6.34], "O32": [10.58, 10.86, 8.05], "O33": [9.33, 5.54, 14.15], "O34": [11.04, 7.62, 13.74], "O35": [6.98, 6.88, 10.1], "O36": [11.27, 9.99, 1.61], "O37": [4.14, 6.54, 10.29], "O39": [5.11, 3.38, 2.57], "O41": [10.37, 7.23, 16.25], "O42": [0.71, 9.77, 5.08], "O43": [6.79, 10.62, 13.71], "O44": [9.2, 9.37, 2.82], "O45": [5.71, 9.21, 9.17], "O47": [13.46, 12.27, 13.92], "O51": [2.97, 2.09, 1.3], "O52": [5.94, 6.62, 6.61], "O53": [6.0, 4.47, 10.07], "O54": [6.11, 1.96, 8.86], "O55": [7.58, 8.21, 7.8], "O57": [3.34, 8.83, 4.67], "O59": [13.74, 6.95, 9.09], "O60": [14.42, 9.55, 10.19], "O62": [5.98, 7.12, 12.36], "O63": [6.86, 13.31, 12.98], "O64": [12.49, 8.79, 8.22], "O65": [5.61, 9.36, 6.59], "O66": [8.22, 7.97, 13.53], "O67": [9.09, 9.05, 9.64], "O70": [8.23, 9.82, 5.77], "O71": [7.21, 4.71, 1.3], "O72": [2.12, 4.96, 13.55], "O74": [3.86, 3.4, 4.65], "O75": [3.04, 9.63, 9.29], "O76": [5.89, 7.99, 4.35], "O77": [6.8, 11.95, 5.57], "O79": [14.62, 4.82, 4.18], "O80": [12.09, 6.76, 6.49], "O81": [4.79, 5.95, 14.73], "W83": [5.76, 3.25, 4.64], "W85": [6.19, 3.56, 8.34], "W88": [10.2, 6.8, 5.99], "W91": [7.29, 8.56, 9.68], "W94": [5.43, 4.84, 1.43], "W95": [12.8, 7.64, 13.8], "W96": [9.81, 10.85, 15.6], "W97": [3.84, 6.2, 6.97], "W99": [10.7, 9.3, 8.66], "W100": [16.02, 5.5, 3.56], "W101": [10.88, 9.85, 3.62], "W102": [6.84, 8.02, 6.14], "W104": [9.23, 7.12, 14.71], "W105": [12.8, 11.08, 14.89], "W106": [3.09, 10.19, 1.34], "W107": [4.29, 9.92, 7.95], "Cr108": [8.02, 11.26, 6.41]}}, {"charge": "0", "unpaired_electrons": 0, "lowest_of_the_charges_tried_at_fermi_levels": "above 1.18 eV and below 1.72 eV", "formation_energy_in_r2scan_ev": 2.87, "bonds_of_the_added_Cr": "O at 1.55, O at 1.59, O at 1.64, O at 1.77 Å", "unpaired_electrons_tried_in_either_method": [0], "starts": {"HSE06": 1, "r²SCAN": 10}, "largest_force_ev_per_angstrom": 0.027, "relaxed_positions_of_atoms_that_moved_over_0.15_angstrom": {"O1": [8.57, 12.05, 14.95], "O3": [5.78, 3.17, 6.39], "O4": [2.76, 10.66, 3.12], "O5": [12.81, 9.74, 3.68], "O6": [4.69, 9.43, 12.48], "O7": [7.17, 9.23, 11.36], "O9": [9.84, 5.48, 6.89], "O10": [13.22, 7.66, 11.87], "O11": [3.82, 7.82, 7.69], "O12": [4.65, 4.84, 12.43], "O14": [6.8, 4.52, 4.3], "O16": [4.93, 11.55, 8.2], "O17": [4.56, 4.87, 7.89], "O18": [10.13, 8.18, 7.41], "O19": [7.77, 3.97, 8.08], "O20": [5.8, 8.26, 14.68], "O21": [10.6, 11.41, 4.21], "O22": [10.93, 10.77, 14.18], "O24": [7.66, 11.08, 7.94], "O25": [6.33, 11.59, 1.3], "O26": [10.75, 8.71, 4.92], "O27": [15.17, 8.56, 7.52], "O28": [14.6, 5.88, 6.9], "O29": [2.61, 11.91, 0.82], "O30": [8.45, 7.31, 5.45], "O31": [9.25, 12.53, 6.36], "O32": [10.6, 10.91, 8.12], "O33": [9.33, 5.51, 14.16], "O34": [11.04, 7.6, 13.74], "O35": [6.95, 6.86, 10.08], "O36": [11.27, 9.99, 1.6], "O39": [5.11, 3.37, 2.56], "O41": [10.37, 7.23, 16.25], "O42": [0.76, 9.75, 5.05], "O43": [6.79, 10.6, 13.71], "O44": [9.21, 9.38, 2.83], "O45": [5.69, 9.19, 9.18], "O47": [13.42, 12.26, 13.9], "O51": [2.97, 2.06, 1.3], "O52": [5.92, 6.59, 6.59], "O53": [5.99, 4.45, 10.07], "O54": [6.07, 1.97, 8.82], "O55": [7.6, 8.15, 7.8], "O58": [11.55, 9.22, 10.43], "O59": [13.76, 6.98, 9.09], "O60": [14.42, 9.57, 10.23], "O62": [6.01, 7.08, 12.37], "O63": [6.88, 13.29, 12.99], "O64": [12.49, 8.81, 8.26], "O66": [8.24, 7.96, 13.54], "O67": [9.08, 9.06, 9.64], "O70": [8.25, 9.84, 5.76], "O71": [7.21, 4.68, 1.31], "O72": [2.12, 4.96, 13.55], "O74": [3.83, 3.44, 4.63], "O75": [3.07, 10.04, 9.37], "O76": [5.92, 7.94, 4.29], "O77": [6.77, 11.96, 5.64], "O79": [14.57, 4.85, 4.14], "O80": [12.1, 6.81, 6.49], "O81": [4.78, 5.93, 14.72], "W83": [5.73, 3.26, 4.61], "W85": [6.14, 3.59, 8.32], "W88": [10.18, 6.86, 6.0], "W91": [7.28, 8.54, 9.63], "W94": [5.43, 4.83, 1.42], "W95": [12.79, 7.63, 13.8], "W97": [3.84, 6.24, 6.97], "W99": [10.7, 9.33, 8.7], "W100": [16.0, 5.49, 3.55], "W101": [10.9, 9.87, 3.61], "W102": [6.8, 8.03, 6.13], "W104": [9.23, 7.1, 14.72], "W105": [12.78, 11.07, 14.88], "Cr108": [8.02, 11.26, 6.44]}}, {"charge": "−1", "unpaired_electrons": 1, "carriers": "on or beside the defect", "lowest_of_the_charges_tried_at_fermi_levels": "above 1.72 eV and below 2.08 eV", "formation_energy_in_r2scan_ev": 4.09, "correction_included_in_hse06_ev": 0.15, "bonds_of_the_added_Cr": "O at 1.53, O at 1.73, O at 1.85, O at 1.87, O at 2.02 Å", "atoms_with_most_spin": [{"atom": "Cr108", "spin": 1.06}, {"atom": "O24", "spin": -0.2, "from_the_added_atom_angstrom": 1.5, "bonds": "Cr at 1.53 Å"}], "other_minima": [{"uncorrected_energy_over_this_in_hse06_ev": 0.21, "unpaired_electrons": 1}], "unpaired_electrons_tried_in_either_method": [1], "starts": {"HSE06": 2, "r²SCAN": 9}, "largest_force_ev_per_angstrom": 0.028, "relaxed_positions_of_atoms_that_moved_over_0.15_angstrom": {"O3": [5.87, 3.36, 6.46], "O4": [2.72, 10.68, 3.09], "O6": [4.72, 9.59, 12.58], "O9": [9.99, 5.09, 6.62], "O10": [13.2, 7.82, 11.81], "O11": [3.76, 7.87, 7.75], "O14": [6.84, 4.65, 4.29], "O16": [4.87, 11.55, 8.29], "O17": [4.61, 4.98, 7.98], "O18": [10.11, 7.62, 7.72], "O19": [7.84, 4.21, 8.18], "O20": [5.85, 8.36, 14.73], "O21": [10.66, 11.26, 4.41], "O24": [7.69, 11.16, 8.05], "O27": [15.24, 8.53, 7.5], "O30": [8.45, 7.13, 5.66], "O31": [9.4, 12.72, 6.48], "O32": [10.08, 10.45, 7.46], "O33": [9.32, 5.54, 14.07], "O39": [5.19, 3.44, 2.58], "O42": [0.75, 9.72, 5.04], "O45": [5.62, 9.22, 9.25], "O47": [13.42, 12.29, 14.03], "O48": [3.95, 6.4, 5.14], "O51": [3.02, 2.12, 1.32], "O52": [5.88, 6.76, 6.6], "O53": [6.0, 4.53, 10.14], "O54": [6.23, 2.11, 8.85], "O55": [7.53, 8.23, 7.86], "O58": [11.4, 9.22, 10.28], "O59": [13.67, 7.13, 9.05], "O60": [14.26, 9.78, 10.12], "O64": [12.38, 8.98, 8.12], "O65": [5.55, 9.38, 6.58], "O67": [9.04, 9.14, 9.64], "O70": [8.07, 9.73, 5.77], "O71": [7.23, 4.7, 1.27], "O74": [3.89, 3.48, 4.67], "O75": [2.97, 10.06, 9.43], "O76": [5.95, 8.04, 4.3], "O77": [7.04, 12.03, 5.71], "O79": [14.7, 4.69, 4.18], "O80": [12.13, 6.74, 6.49], "O81": [4.77, 6.04, 14.76], "W82": [13.13, 8.54, 10.12], "W83": [5.8, 3.37, 4.67], "W85": [6.23, 3.74, 8.36], "W88": [10.16, 6.62, 5.96], "W97": [3.91, 6.31, 6.99], "W98": [1.24, 5.63, 3.05], "W99": [10.57, 9.14, 8.5], "W100": [16.19, 5.26, 3.66], "W102": [6.8, 8.23, 6.13], "W104": [9.24, 7.11, 14.68], "W107": [4.12, 10.05, 8.19], "Cr108": [8.36, 11.18, 6.68]}}, {"charge": "−2", "unpaired_electrons": 2, "carriers": "on or beside the defect", "lowest_of_the_charges_tried_at_fermi_levels": "above 2.08 eV and below 2.30 eV", "formation_energy_in_r2scan_ev": 5.72, "correction_included_in_hse06_ev": 0.36, "bonds_of_the_added_Cr": "O at 1.73, O at 1.78, O at 1.93, O at 1.93, O at 1.97, O at 2.12 Å", "atoms_with_most_spin": [{"atom": "Cr108", "spin": 1.93}], "other_minima": [{"uncorrected_energy_over_this_in_hse06_ev": 0.32, "unpaired_electrons": 2}], "unpaired_electrons_tried_in_either_method": [0, 2], "starts": {"HSE06": 3, "r²SCAN": 15}, "largest_force_ev_per_angstrom": 0.014, "relaxed_positions_of_atoms_that_moved_over_0.15_angstrom": {"O1": [8.62, 12.17, 15.07], "O3": [5.68, 3.65, 6.26], "O4": [2.74, 10.65, 3.09], "O9": [10.02, 5.1, 6.7], "O14": [7.65, 2.84, 4.57], "O16": [5.3, 11.33, 7.95], "O18": [10.1, 7.74, 7.51], "O19": [7.64, 4.32, 8.06], "O21": [10.65, 11.28, 4.43], "O32": [10.41, 10.54, 8.17], "O44": [9.24, 9.3, 2.94], "O54": [6.02, 2.18, 8.57], "O77": [6.29, 11.68, 5.42], "O80": [12.16, 6.64, 6.4], "W85": [6.02, 3.83, 8.2], "W88": [10.25, 6.6, 5.99], "W100": [15.81, 5.2, 3.66], "W102": [6.96, 7.9, 6.26]}}, {"charge": "−3", "unpaired_electrons": 3, "carriers": "on or beside the defect", "lowest_of_the_charges_tried_at_fermi_levels": "above 2.30 eV and below 3.54 eV", "formation_energy_in_r2scan_ev": 7.47, "correction_included_in_hse06_ev": 0.64, "bonds_of_the_added_Cr": "O at 1.91, O at 1.96, O at 1.96, O at 1.97, O at 1.99, O at 2.02 Å", "atoms_with_most_spin": [{"atom": "Cr108", "spin": 2.77}], "unpaired_electrons_tried_in_either_method": [1, 3], "starts": {"HSE06": 1, "r²SCAN": 14}, "largest_force_ev_per_angstrom": 0.034, "relaxed_positions_of_atoms_that_moved_over_0.15_angstrom": {"O1": [8.58, 12.19, 15.04], "O3": [5.53, 3.74, 6.3], "O4": [2.75, 10.67, 3.11], "O5": [12.78, 9.59, 3.73], "O6": [4.75, 9.47, 12.72], "O9": [10.09, 5.13, 6.76], "O12": [4.94, 4.92, 12.61], "O14": [7.54, 3.04, 4.6], "O16": [5.28, 11.39, 8.02], "O17": [4.33, 5.07, 8.11], "O18": [10.13, 7.79, 7.49], "O19": [7.6, 4.18, 8.04], "O21": [10.69, 11.31, 4.4], "O24": [7.53, 10.3, 8.7], "O26": [10.67, 8.57, 5.01], "O27": [15.17, 8.58, 7.38], "O32": [10.42, 10.56, 8.21], "O34": [11.2, 7.47, 13.6], "O36": [11.24, 9.96, 1.68], "O37": [4.13, 6.64, 10.52], "O42": [0.82, 9.66, 5.08], "O44": [9.22, 9.37, 2.93], "O46": [8.73, 9.52, 15.68], "O47": [13.32, 12.29, 13.93], "O52": [5.69, 6.69, 6.64], "O53": [5.86, 4.45, 10.09], "O54": [5.86, 2.14, 8.53], "O62": [6.09, 7.15, 12.54], "O63": [6.9, 13.34, 12.95], "O66": [8.45, 8.07, 13.49], "O80": [12.19, 6.72, 6.37], "W83": [5.85, 2.94, 4.69], "W85": [5.96, 3.81, 8.23], "W88": [10.29, 6.62, 6.0], "W97": [3.91, 6.41, 6.98], "W100": [15.82, 5.16, 3.59], "W101": [10.94, 9.77, 3.75], "W102": [7.05, 8.07, 6.17], "W104": [9.31, 6.98, 14.57], "W105": [12.71, 11.06, 14.91], "Cr108": [6.89, 10.86, 6.92]}}, {"charge": "−4", "unpaired_electrons": 2, "carriers": "some trapped elsewhere in the film", "lowest_of_the_charges_tried_at_fermi_levels": "above 3.54 eV", "formation_energy_in_r2scan_ev": 9.91, "correction_included_in_hse06_ev": 0.91, "bonds_of_the_added_Cr": "O at 1.91, O at 1.94, O at 1.97, O at 1.98, O at 2.00, O at 2.02 Å", "atoms_with_most_spin": [{"atom": "Cr108", "spin": 2.77}, {"atom": "W88", "spin": -0.48, "from_the_added_atom_angstrom": 5.5, "bonds": "O at 1.68, O at 1.94, O at 1.96, O at 1.97, O at 1.99, O at 2.23 Å"}], "other_minima": [{"uncorrected_energy_over_this_in_hse06_ev": 0.04, "unpaired_electrons": 4}], "unpaired_electrons_tried_in_either_method": [0, 2, 4], "starts": {"HSE06": 4, "r²SCAN": 14}, "largest_force_ev_per_angstrom": 0.025, "relaxed_positions_of_atoms_that_moved_over_0.15_angstrom": {"O3": [5.55, 3.74, 6.3], "O4": [2.76, 10.68, 3.11], "O6": [4.76, 9.44, 12.69], "O9": [10.12, 5.04, 6.69], "O12": [4.94, 4.89, 12.62], "O14": [7.57, 3.01, 4.63], "O16": [5.3, 11.41, 8.03], "O17": [4.35, 5.09, 8.12], "O18": [10.17, 7.77, 7.55], "O19": [7.61, 4.21, 8.06], "O21": [10.65, 11.28, 4.45], "O27": [15.18, 8.62, 7.4], "O32": [10.43, 10.56, 8.16], "O34": [11.2, 7.47, 13.59], "O37": [4.13, 6.63, 10.54], "O42": [0.83, 9.68, 5.12], "O46": [8.73, 9.45, 15.71], "O47": [13.26, 12.31, 13.97], "O52": [5.69, 6.71, 6.63], "O53": [5.85, 4.44, 10.1], "O54": [5.88, 2.15, 8.53], "O60": [14.49, 9.66, 10.13], "O62": [6.09, 7.11, 12.56], "O63": [6.94, 13.31, 12.99], "O64": [12.55, 8.68, 8.26], "O65": [5.68, 9.34, 6.68], "O66": [8.47, 8.05, 13.48], "O80": [12.23, 6.69, 6.49], "W83": [5.87, 2.94, 4.68], "W85": [5.97, 3.82, 8.23], "W91": [7.32, 8.78, 9.51], "W97": [3.89, 6.43, 6.99], "W100": [15.81, 5.17, 3.6], "W102": [7.01, 8.05, 6.08], "W104": [9.32, 6.97, 14.57], "W107": [4.26, 9.98, 8.2], "Cr108": [6.88, 10.85, 6.91]}}]}